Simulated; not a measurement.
{"formula": "In2NbCl4F2", "space_group": "C2/m", "property": "magnetic ground state among collinear orders", "method": {"name": "r²SCAN+rVV10", "program": "dft", "known_error": "On insulators without a U in our tests, it told rightly whether a magnet has a net moment or is an antiferromagnet in 124 of 135, missed measured ordered moments by 0.4 μB on average, and gave an order to 9 of 22 that really have none. Its competing phases and elements may have used any of our builds. Put on one zero, their energies agreed within 0.13 meV per atom in nine of ten, but about one magnetic run in fifty ended in another state."}, "notes": ["The moments are spins alone, and a site's is that within a sphere whose radius is about 0.4 of its atom's shortest bond. That holds only a third to three quarters of a 4d or 5d ion's spin.", "Without a U, the gap in r²SCAN+rVV10 of a compound with moments on an open d shell can be several times too narrow."], "caution": "Some of these results are doubtful; see the notes after them.", "structure": {"cell": {"a": 10.925, "b": 7.137, "c": 5.439, "beta": 98.75}, "sites": [["In", "4i", 0.3296, 0, 0.7045], ["Nb", "2a", 0, 0, 0], ["Cl", "8j", 0.106, 0.2457, 0.7967], ["F", "4i", 0.1336, 0, 0.2694]], "relaxed_in": "r²SCAN+rVV10", "starting_structure": "a calculated one from the Alexandria database"}, "values": {"magnetic_order": "antiferromagnetic", "kind_of_order_is_decided_in_this_method": true, "net_moment_μB_per_formula_unit": 0.0, "site_moments_μB": {"Nb": [0.4, -0.4]}, "list_of_orders": [{"order": "the ground state's order (spins opposed in all of the Nb–Nb pairs at 5.44 Å and half at 6.53 Å)", "energy_meV_per_magnetic_atom": -4.2}, {"order": "spins opposed in none of the Nb–Nb pairs at 5.44 Å and half at 6.53 Å", "energy_meV_per_magnetic_atom": -4.0}, {"order": "spins opposed in all of the Nb–Nb pairs at 5.44 Å and all at 6.53 Å", "energy_meV_per_magnetic_atom": -3.6}, {"order": "spins opposed in none of the Nb–Nb pairs at 5.44 Å and all at 6.53 Å", "energy_meV_per_magnetic_atom": -3.1}, {"order": "parallel spins", "energy_meV_per_magnetic_atom": 0}]}, "ground_state": {"method": "r²SCAN+rVV10", "program": "dft", "energy_above_hull_meV_per_atom": 22}, "notes_on_the_results": {"notes": ["By their coarse meshes of k-points, the list's energies can be several meV off.", "Spins are opposed in all of the Nb–Nb pairs at 5.44 Å and in half at 6.52 Å. The spins form alternating (1 1 −1) layers, 4.2 Å apart.", "This is the lowest state found from 11 collinear starts. The list's distances and energies, per Nb, are from rougher runs with fewer k-points, on the structure relaxed from parallel spins. With the two compared states relaxed and with the full k-points, this state lies 3.8 meV per Nb below parallel spins. The list leaves out further states, from +0.4 up."]}}